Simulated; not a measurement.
{"formula": "Na2CeUTe4", "space_group": "P2/m", "property": "a calculation that gave no result", "of": {"calculation": "an absorption spectrum", "settings": {"gap": "HSE06", "wavelength": 589, "thickness": 500}}, "method": {"name": "an absorption spectrum, for the crystal as relaxed in r²SCAN+rVV10", "program": "dft"}, "notes": ["The remaining notes are on the crystal's structure and ground state.", "r²SCAN leaves the 4f electron of trivalent Ce at the Fermi level, which can make an insulator a metal. A partly filled 4f shell has several states in r²SCAN, and a calculation can end in one that is up to 0.1 eV per atom above the lowest.", "A partly filled 5f shell has several states in r²SCAN, and a calculation can end in one that is up to 0.1 eV per atom above the lowest, with another gap and another ranking of the magnetic orders.", "The ground state's moments on uranium are the spins alone, without the orbital moments that spin–orbit coupling brings. The real moments on uranium, and their order, may be quite different, or they may vanish.", "Beside the open 4f shell of trivalent Ce, Eu or Yb, the gap in r²SCAN+rVV10 usually opens at the 4f levels, and was 4 to 8 times too narrow in our tests on five oxides.", "With spin–orbit coupling a gap in r²SCAN+rVV10 is usually too narrow, so it needn't be nearer the real one than the gap without.", "r²SCAN+rVV10 can choose the wrong magnetic order, or give one to a crystal that really has none."], "caution": "The crystal's structure or ground state is in some doubt; see the notes after the results.", "structure": {"cell": {"a": 7.877, "b": 4.554, "c": 7.864, "beta": 109.48}, "sites": [["Na", "1a", 0, 0, 0], ["Na", "1e", 0.5, 0.5, 0], ["Ce", "1f", 0, 0.5, 0.5], ["U", "1g", 0.5, 0, 0.5], ["Te", "2m", 0.25, 0, 0.744], ["Te", "2n", 0.2539, 0.5, 0.2571]], "relaxed_in": "r²SCAN+rVV10", "starting_structure": "a calculated one from the Alexandria database"}, "ground_state": {"method": "r²SCAN+rVV10", "program": "dft", "energy_above_hull_meV_per_atom": 0, "magnetic_order": "antiferromagnetic"}, "notes_on_the_results": {"notes": ["It was stopped before it finished.", "The remaining notes are on the crystal's structure and ground state.", "The ground state's band edges weren't searched for again with spin–orbit coupling, so its gap with that may be too wide."]}, "run_times": {"this_calculation": ["r²SCAN+rVV10 single point with independent-particle optics, with its SCF unconverged, 4 runs (32 atoms, 108 k-points, spin-polarised): from 47 min (1 k-point for the optics, 148 empty bands) to 70 min (278 empty bands) on 32 vCPUs (Intel Xeon), summing to 3.7 h.", "r²SCAN+rVV10 single point with independent-particle optics, out of memory, 2 runs (32 atoms, 108 k-points, spin-polarised): 3 s (278 empty bands) and 3 s (1 k-point for the optics, 148 empty bands) on 32 vCPUs (Intel Xeon).", "Together these used 117 vCPU-hours."]}}